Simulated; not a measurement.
{"formula": "CaMgSn", "space_group": "Pnma", "property": "phonon spectrum", "method": {"name": "harmonic phonons by finite displacements in r²SCAN", "program": "The DFT code for the forces and phonopy 4.13 for the interpolation, with our own scripts for the force constants and sums", "known_error": "In our tests on crystals that r²SCAN makes metals without moments, the entropy at 298 K was typically 2% from the measured one and at worst 13% too low (13 crystals), the highest optical frequency at Γ, without any longitudinal shift, typically 4% and at worst 14% (14), and the zone's boundary wasn't tested."}, "notes": ["The force constants are from frozen waves at 9 distinct wavevectors, on a superlattice that is at least 18 Å across.", "The electrons are smeared by 0.15 eV, which weakens any anomaly that comes from the Fermi surface.", "The sums over the modes are given whether or not the crystal survives to each temperature, and leave out anharmonicity, thermal expansion and the electrons' part.", "The k-points can move a metal's low modes far: in our tests a denser mesh raised one by half in one metal, and made a large imaginary one real in another.", "An instability that the Fermi surface causes between the calculated wavevectors could be missed, as could a weak one to a uniform strain.", "The Debye temperature is that of a Debye spectrum with the same mean frequency, and can lie far from the usual one, which rests on the sound waves.", "The dispersion's lines are in the reciprocal axes of the conventional cell, and run from Γ up to the wave that doubles the primitive cell. A point with * is interpolated, which is least sure for the lowest branches, and can make a real mode imaginary.", "Wavevectors q are in the reciprocal axes of the conventional cell.", "The values leave out spin–orbit coupling."], "caution": "Some of these results are doubtful; see the notes after them.", "structure": {"cell": {"a": 7.869, "b": 4.694, "c": 8.748}, "sites": [["Ca", "4c", 0.019, 0.25, 0.1837], ["Mg", "4c", 0.1435, 0.25, 0.5634], ["Sn", "4c", 0.2663, 0.25, 0.8848]], "relaxed_in": "r²SCAN", "starting_structure": "a measured one from the Crystallography Open Database"}, "values": {"has_imaginary_modes": false, "highest_frequency_cm-1": 259, "optical_frequencies_at_gamma_cm-1": [67, 82, 85, 87, 88, 92, 101, 103, 119, 134, 135, 137, 138, 139, 145, 145, 148, 149, 152, 158, 165, 183, 195, 207, 217, 224, 225, 230, 233, 235, 241, 247, 251], "frequencies_at_zone_boundary_cm-1": {"q = (1/2, 0, 0)": [51, 51, 58, 58, 73, 73, 87, 87, 87, 87, 117, 117, 133, 133, 138, 138, 142, 142, 144, 144, 146, 146, 175, 175, 193, 193, 216, 216, 222, 222, 233, 233, 234, 234, 258, 258], "q = (0, 0, 1/2)": [52, 52, 56, 56, 80, 80, 89, 89, 97, 97, 107, 107, 133, 133, 137, 137, 140, 140, 148, 148, 157, 157, 168, 168, 188, 188, 202, 202, 220, 220, 233, 233, 244, 244, 249, 249], "q = (1/2, 0, 1/2)": [67, 67, 71, 71, 76, 76, 78, 78, 102, 102, 102, 102, 131, 131, 138, 138, 144, 144, 147, 147, 156, 156, 161, 161, 188, 188, 205, 205, 221, 221, 232, 232, 245, 245, 253, 253], "q = (0, 1/2, 1/2)": [68, 68, 80, 80, 88, 88, 94, 94, 107, 107, 114, 114, 122, 122, 131, 131, 134, 134, 149, 149, 152, 152, 164, 164, 187, 187, 193, 193, 228, 228, 231, 231, 237, 237, 258, 258], "q = (1/2, 1/2, 0)": [73, 73, 73, 73, 90, 90, 90, 90, 112, 112, 112, 112, 130, 130, 130, 130, 147, 147, 147, 147, 153, 153, 153, 153, 188, 188, 188, 188, 228, 228, 228, 228, 244, 244, 244, 244], "q = (1/2, 1/2, 1/2)": [75, 75, 75, 75, 83, 83, 83, 83, 111, 111, 111, 111, 128, 128, 128, 128, 144, 144, 144, 144, 156, 156, 156, 156, 192, 192, 192, 192, 229, 229, 229, 229, 249, 249, 249, 249], "q = (0, 1/2, 0)": [80, 80, 84, 84, 85, 85, 95, 95, 107, 107, 112, 112, 124, 124, 134, 134, 140, 140, 145, 145, 156, 156, 156, 156, 184, 184, 190, 190, 228, 228, 232, 232, 240, 240, 240, 240]}, "dispersion_cm-1": {"(ζ, 0, 0)": {"ζ = 0": [0, 0, 0, 67, 82, 85, 87, 88, 92, 101, 103, 119, 134, 135, 137, 138, 139, 145, 145, 148, 149, 152, 158, 165, 183, 195, 207, 217, 224, 225, 230, 233, 235, 241, 247, 251], "ζ = 1/4*": [29, 31, 48, 64, 76, 78, 82, 85, 88, 101, 111, 119, 133, 136, 137, 138, 138, 143, 144, 147, 148, 153, 166, 171, 184, 194, 207, 219, 223, 225, 231, 233, 234, 241, 249, 257], "ζ = 1/2": [51, 51, 58, 58, 73, 73, 87, 87, 87, 87, 117, 117, 133, 133, 138, 138, 142, 142, 144, 144, 146, 146, 175, 175, 193, 193, 216, 216, 222, 222, 233, 233, 234, 234, 258, 258]}, "(0, ζ, 0)": {"ζ = 0": [0, 0, 0, 67, 82, 85, 87, 88, 92, 101, 103, 119, 134, 135, 137, 138, 139, 145, 145, 148, 149, 152, 158, 165, 183, 195, 207, 217, 224, 225, 230, 233, 235, 241, 247, 251], "ζ = 1/4*": [47, 55, 66, 82, 91, 92, 92, 95, 96, 100, 104, 113, 130, 133, 136, 137, 140, 143, 145, 147, 148, 157, 160, 164, 186, 192, 196, 196, 224, 226, 231, 233, 237, 237, 239, 244], "ζ = 1/2": [80, 80, 84, 84, 85, 85, 95, 95, 107, 107, 112, 112, 124, 124, 134, 134, 140, 140, 145, 145, 156, 156, 156, 156, 184, 184, 190, 190, 228, 228, 232, 232, 240, 240, 240, 240]}, "(0, 0, ζ)": {"ζ = 0": [0, 0, 0, 67, 82, 85, 87, 88, 92, 101, 103, 119, 134, 135, 137, 138, 139, 145, 145, 148, 149, 152, 158, 165, 183, 195, 207, 217, 224, 225, 230, 233, 235, 241, 247, 251], "ζ = 1/4*": [29, 31, 42, 73, 74, 80, 86, 89, 98, 101, 104, 114, 132, 134, 135, 142, 142, 142, 144, 149, 153, 156, 159, 166, 183, 197, 201, 213, 218, 223, 233, 234, 237, 243, 248, 251], "ζ = 1/2": [52, 52, 56, 56, 80, 80, 89, 89, 97, 97, 107, 107, 133, 133, 137, 137, 140, 140, 148, 148, 157, 157, 168, 168, 188, 188, 202, 202, 220, 220, 233, 233, 244, 244, 249, 249]}}, "density_of_states": {"bin_width_cm-1": 20, "percent_of_modes": [0, 1, 2, 9, 12, 9, 13, 17, 4, 9, 2, 14, 8]}, "mean_frequency_cm-1": 151, "mean_frequency_by_element_cm-1": {"Ca": 146, "Mg": 205, "Sn": 102}, "debye_temperature_of_the_mean_frequency_K": 290, "widest_gap_cm-1": 8, "branch_groups": [{"branches": 24, "range_cm-1": [0, 175], "kinetic_energy_percent": {"Sn": 47, "Ca": 45}}, {"branches": 12, "range_cm-1": [183, 259], "kinetic_energy_percent": {"Mg": 83, "Ca": 11}}], "zero_point_energy_meV_per_atom": 28.1, "vibrational_free_energy_meV_per_atom": {"50 K": 28, "100 K": 23, "200 K": 3, "298 K": -29, "600 K": -170, "1000 K": -416}, "vibrational_entropy_J_per_K_mol_atoms": {"50 K": 3.7, "100 K": 12.4, "200 K": 26.3, "298 K": 35.6, "600 K": 52.6, "1000 K": 65.2}, "isochoric_heat_capacity_J_per_K_mol_atoms": {"50 K": 8.1, "100 K": 17.0, "200 K": 22.4, "298 K": 23.7, "600 K": 24.6, "1000 K": 24.8}, "isochoric_specific_heat_at_298_K_J_per_g_K": 0.389, "mean_on_site_force_constant_N_per_m": {"Ca": 53, "Mg": 63, "Sn": 84}, "rms_displacement_along_one_axis_at_298_K_Å": {"Ca": 0.108, "Mg": 0.107, "Sn": 0.094}, "rms_displacement_along_one_axis_at_0_K_Å": {"Ca": 0.056, "Mg": 0.061, "Sn": 0.04}, "rms_displacement_by_axis_at_298_K_Å": {"Ca": {"a": 0.105, "b": 0.109, "c": 0.109}, "Mg": {"a": 0.115, "b": 0.104, "c": 0.103}, "Sn": {"a": 0.097, "b": 0.088, "c": 0.097}}}, "ground_state": {"method": "r²SCAN", "program": "dft", "energy_above_hull_meV_per_atom": 0, "magnetic_order": "none"}, "notes_on_the_results": {"notes": ["The zone's boundary is listed only where a wave doubles the cell. The softest mode there has 72% of its kinetic energy on Sn, 17% on Ca and 11% on Mg, and moves the atoms mostly along c. Sn moves furthest.", "It's calculated as a metal, without LO–TO splitting, so if the real crystal has a gap, the top of each band of modes may be too low.", "The remaining notes are on the crystal's structure and ground state.", "Learned potentials relaxed some other structures of this formula and put them higher, and DFT didn't calculate them, so one may still be lower.", "The ground state's bands, in r²SCAN, touch or overlap only slightly, and that functional can close a real gap."]}, "run_times": {"this_property": ["r²SCAN single point, 69 runs: from 17 s (12 atoms, 432 k-points) to 4.3 min (48 atoms, 108 k-points) on 16 vCPUs (AMD EPYC), summing to 2.2 h.", "phonopy, phonon spectrum and thermal properties from given force constants (12 atoms): 2 s on 4 vCPUs (AMD EPYC).", "phonopy, phonon density of states from given force constants (12 atoms): 1 s on 4 vCPUs (AMD EPYC).", "phonopy, phonon dispersion from given force constants (12 atoms): 1 s on 4 vCPUs (AMD EPYC).", "Together these used 36 vCPU-hours."]}}